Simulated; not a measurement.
{"formula": "SrInAl", "space_group": "C2/m", "property": "orbital make-up of the electronic states", "method": {"name": "r²SCAN, with Löwdin's projections of the states", "program": "our DFT code", "known_error": "In our tests on 61 crystals, our DFT code and VASP agreed within 0.05 eV on a centre and 1 point on a share nine times in ten, but another choice of orbitals often changes a share by 10 to 60% of itself, and typically moves a centre by 0.1 eV, or by 0.3 for an early metal's d and 0.7 for a metal's p."}, "notes": ["Our DFT code projects the states on free atoms' orbitals, made orthogonal by Löwdin's method, and our own script averages over energy, so counts and shares are approximate.", "A shell's centre is the mean energy of the middle 80% of its filled states, over all its element's atoms, and its marks are the means around their 10% and 90% points. Its count includes its share of the bonds, so a formally empty shell has one too.", "Energies are from the Fermi level, and states are counted down to −17 eV. A shell may have gaps between its marks, so its centre is a mean and needn't be a level. Weight in a distant band can pull a mark far out, and the centre too.", "Densities of states are of both spins, and are converged to about 5%, except beside narrow peaks and in dips. Those at the Fermi level are averaged over about 0.1 eV, so beside a steep edge they take in its tail.", "The rest of the states lies in shells that aren't named, such as most elements' outer s, or in no orbital, as between the atoms. Most metals' empty p shells aren't projected on, so their neighbours' counts and shares take in part of that weight.", "The empty d shell of Sr is projected on for the shares, and not for the counts.", "The d shell of Sr is wide enough to take in part of the neighbours' states, so its weight at the Fermi level can be too high.", "These states are calculated without spin–orbit coupling, which would split In 5p."], "caution": "The crystal's structure or ground state is in some doubt; see the notes after the results.", "values": {"filled_shells": {"In 5s": {"electrons_per_atom": 1.2, "centre_eV": -6.05, "lower_mark_eV": -8.0, "upper_mark_eV": -2.7}, "In 5p": {"electrons_per_atom": 2.5, "centre_eV": -2.55, "lower_mark_eV": -6.1, "upper_mark_eV": -0.8}, "Al 3p": {"electrons_per_atom": 2.5, "centre_eV": -2.58, "lower_mark_eV": -6.2, "upper_mark_eV": -0.8}}, "states_at_the_fermi_level_per_eV_per_atom": 0.24, "mean_states_per_eV_per_atom_in_ranges_from_the_fermi_level": {"−1.5 to 0 eV": 0.39, "−0.3 to 0 eV": 0.19, "0 to 0.3 eV": 0.36, "0 to 1.5 eV": 0.56}, "shares_at_the_fermi_level_percent": {"Sr 4d": 33, "Al 3p": 26, "In 5p": 22, "In 5s": 8, "the rest": 12}, "states_at_the_fermi_level_per_eV_per_atom_of_its_element": {"Sr 4d": 0.24, "In 5s": 0.055, "In 5p": 0.16, "Al 3p": 0.19}}, "structure": {"cell": {"a": 11.451, "b": 4.939, "c": 8.058, "beta": 133.8}, "sites": [["Sr", "4i", 0.0465, 0, 0.2975], ["In", "4i", 0.3314, 0, 0.2627], ["Al", "4i", 0.3467, 0, 0.9074]], "relaxed_in": "r²SCAN", "starting_structure": "a calculated one from the Materials Project"}, "ground_state": {"method": "r²SCAN", "program": "our DFT code", "energy_above_hull_meV_per_atom": 15, "magnetic_order": "none"}, "notes_on_the_results": {"notes": ["Within 1.5 eV of the Fermi level the density of states, per eV and atom and averaged over about 0.1 eV, is highest (0.68) at the upper end of that range. Within 1.5 eV of the Fermi level it is lowest (0.18) at −0.20 eV.", "The remaining notes are on the crystal's structure and ground state.", "Learned potentials relaxed some other structures of this formula and put them higher, and DFT didn't calculate them, so one may still be lower."]}, "run_times": {"this_property": ["Our DFT code, r²SCAN single point with density of states, 2 runs (6 atoms, 9×9×9 k-mesh, 16×16×16 k-mesh for the density of states): 36 to 45 s each on 16 vCPUs (AMD EPYC).", "Of these, the runs added for the analysis of the shells (methods run: r²SCAN) used 9.6 vCPU-minutes.", "Of these, the runs added for the analysis of the Fermi level (methods run: r²SCAN) used 12 vCPU-minutes.", "A calculation may also rest on runs that weren't added for it."]}}